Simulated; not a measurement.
{"material": "amorphous SiO₂/largely crystalline HfO₂ with an oxide layer of 75% Lu and 25% Sr", "family": "dipole layers between amorphous silica and largely crystalline hafnia", "design": {"dopant": "Lu", "codopant": "Sr", "share": 25}, "added_cations_1e14_per_cm2": {"Lu": 5.44, "Sr": 1.81}, "method": "Learned potentials made this structure. NEP89 quenched the two films, and PET-MAD relaxed them, and then, with every mass set to 25 u, melted the middle of the stack at 5000 K, held it at 3200 K for 4.5 ps, cooled it to 1400 K in 9 ps and then to 100 K, and relaxed it. r²SCAN at 500 eV (PAW, Γ point, dipole correction) then relaxed it for up to 12 steps, towards 0.12 eV/Å. Atoms tagged 0 stayed where the potentials put them, and those tagged 2 moved as one body. The undoped stacks' and crystalline oxides' values were calculated beforehand in the DFT code, with the same PAW files. A threshold shift is the vacuum step of a blank, which is the same stack with a layer of HfO₂, less this stack's.", "check_against_measurements": "This method missed its check: for six elements, differences between mean shifts were 0.32 V off, where 0.25 was allowed and predicting no change gives 0.44. That supports a large change's direction, and not its size. The other quantities are unchecked. No measured shift was compared for Lu. Measured with Sr alone, in other stacks: the most negative of five caps of unknown dose (Kirsch et al., Applied Physics Letters, 2008), whose shifts were 0.25 to 0.6 V in size (Sivasubramani et al., VLSI Symposium 2007).", "limits": "There is no silicon channel, gate metal or fixed charge, and the layer was put at the interface by hand. The potentials have no explicit long-range electrostatics. PET-MAD's energies favour large dipoles more than r²SCAN's do, so it probably exaggerates differences between layers. The slab's free faces can set its gap. The melt's height is fixed by an assumed volume for each oxide, which the added thickness mostly repeats.", "note": "This is one small glass. Its step scatters from glass to glass by 0.6 to 1.2 V, depending on the layer, so only the mean of many is a prediction. A state's shares are as the DFT code divides it among the atoms, and another division would give other shares.", "zero_of_the_shifts": "The blank only adds HfO₂ to HfO₂, which should shift nothing, yet its vacuum step lies 0.26 ± 0.05 V from that of the stack with no layer, for an unknown cause. So the zero of these shifts is unsure by about that much, and those from the blank were mostly more negative than the measured ones.", "threshold_shift_of_all_cells_V": {"mean": -0.418, "standard_error": 0.079, "cells": 126, "mean_from_the_stack_with_no_layer": -0.154}, "r2SCAN": {"vacuum_step_hafnia_less_silica_eV": -2.42, "slab_gap_eV": 3.671, "highest_filled_state_shares": {"O": 0.93, "Si": 0.03, "Hf": 0.0, "Lu": 0.03, "Sr": 0.0}, "lowest_empty_state_shares": {"O": 0.39, "Si": 0.0, "Hf": 0.61, "Lu": 0.0, "Sr": 0.0}, "threshold_shift_V": 0.718, "largest_force_left_eV_per_angstrom": 0.054, "dopants": {"Lu": {"effective_coordination_number": 4.72, "oxygen_bond_angstrom": 2.172, "share_of_its_oxygens_on_Si": 0.54, "share_of_its_oxygens_on_Hf": 0.46}, "Sr": {"effective_coordination_number": 5.22, "oxygen_bond_angstrom": 2.563, "share_of_its_oxygens_on_Si": 0.64, "share_of_its_oxygens_on_Hf": 0.27}}, "Si_O_Si_bridges": 40, "oxygens_on_one_Si": 16, "O_O_bonds": 0}, "structure_from_the_learned_potentials": {"cell_angstrom": [10.5, 10.5, 29.0], "elements": "O O O O O Si Si Si Si O Si Si O O O O O O O O Si Si O O Si Si O O O O Si O O Si Si O O Si O O Si Si Si Si O Si O O O O O O Si Si O O O Si O O O O O Si O O O O O Si O O Hf O Hf Hf Hf Hf O O O O O O O O O O O Hf O O O O O O O O O O O O O O Hf Hf Hf O O O O O Hf Hf Hf O O O O O Hf Hf Hf Hf Hf Hf O Hf O Hf Hf O O O O O Hf Hf O O Hf O O O O Lu Lu O Sr O O Lu O Lu O O Lu O Lu O Sr O O", "tags": "0110100111100100111001010110001111000011111110111000011100000000001110012211112111212112212221211212122112122121212112121221222211221111212221121111111111111111111", "positions_angstrom": [[1.5, 6.109, 8.722], [8.446, 1.866, 13.608], [9.306, 5.728, 9.5], [9.453, 1.032, 5.395], [1.68, 8.577, 17.865], [4.208, 8.184, 6.4], [9.647, 2.476, 6.19], [10.259, 6.092, 14.317], [4.067, 1.77, 16.129], [3.943, 9.727, 10.906], [7.848, 4.958, 9.572], [3.072, 6.487, 8.588], [7.533, 4.379, 8.091], [7.159, 4.417, 14.88], [8.498, 3.562, 5.776], [2.8, 2.696, 7.714], [2.098, 1.541, 9.967], [0.316, 1.612, 12.167], [4.333, 8.382, 13.25], [9.347, 2.106, 7.753], [7.524, 4.675, 6.505], [7.256, 6.02, 15.046], [7.769, 8.031, 7.834], [0.849, 3.788, 11.017], [6.704, 9.218, 7.863], [0.008, 6.717, 9.078], [10.118, 4.619, 13.72], [3.265, 4.152, 5.63], [8.193, 6.123, 6.12], [9.105, 8.671, 5.594], [1.477, 2.316, 11.258], [6.31, 0.423, 11.025], [9.085, 0.598, 9.914], [5.922, 7.959, 13.091], [9.963, 10.041, 5.906], [0.976, 9.902, 5.387], [5.645, 8.907, 6.678], [2.952, 1.328, 8.578], [5.975, 7.592, 11.516], [2.773, 2.627, 12.266], [5.344, 6.326, 10.7], [3.359, 9.346, 12.349], [0.33, 8.235, 11.949], [3.631, 1.755, 13.339], [6.654, 6.842, 16.29], [2.338, 2.895, 6.157], [9.73, 9.299, 12.334], [3.824, 6.654, 10.048], [6.54, 5.936, 9.713], [3.351, 7.867, 7.753], [0.69, 3.065, 6.025], [9.98, 10.101, 7.528], [4.397, 5.188, 6.268], [5.194, 10.344, 10.045], [5.838, 9.103, 9.215], [4.894, 5.132, 11.678], [5.934, 4.643, 6.065], [2.359, 10.478, 6.002], [3.961, 5.355, 7.836], [3.424, 9.337, 5.58], [2.252, 0.192, 7.634], [2.692, 1.472, 5.407], [4.458, 0.77, 8.842], [8.807, 7.499, 6.727], [10.143, 7.243, 7.59], [4.354, 6.725, 5.653], [0.248, 7.664, 10.398], [8.77, 6.674, 14.847], [7.982, 3.973, 10.826], [9.003, 0.622, 8.31], [7.481, 0.161, 7.88], [1.918, 8.638, 12.15], [3.84, 5.013, 23.184], [4.99, 3.262, 23.609], [8.043, 4.81, 19.47], [5.267, 3.368, 18.246], [2.94, 8.519, 19.43], [7.992, 8.696, 19.503], [10.24, 3.272, 23.613], [1.457, 10.219, 19.952], [6.622, 3.299, 19.999], [3.455, 4.906, 14.165], [2.548, 3.27, 23.56], [4.165, 5.141, 17.647], [5.311, 5.014, 21.795], [0.923, 1.382, 18.041], [8.871, 2.498, 16.716], [5.31, 8.515, 21.793], [10.237, 10.271, 23.608], [7.775, 1.522, 19.528], [7.795, 10.27, 23.559], [7.837, 8.519, 21.601], [5.311, 1.517, 21.79], [9.895, 9.847, 16.244], [2.546, 10.267, 23.556], [9.635, 8.136, 18.604], [1.522, 6.767, 19.872], [2.59, 1.522, 21.601], [0.282, 6.95, 13.004], [2.588, 8.521, 21.596], [4.441, 8.355, 17.908], [4.988, 10.266, 23.606], [4.985, 6.764, 23.608], [9.497, 5.196, 18.185], [7.466, 2.228, 15.39], [1.176, 10.272, 22.083], [2.502, 1.579, 19.419], [7.839, 5.018, 21.604], [10.236, 6.768, 23.609], [4.349, 0.219, 16.296], [7.794, 6.772, 23.559], [7.004, 8.85, 17.763], [6.429, 3.266, 22.083], [0.183, 9.959, 18.088], [1.179, 3.272, 22.085], [6.247, 1.566, 18.198], [6.992, 6.803, 19.731], [7.84, 1.521, 21.602], [6.612, 10.217, 19.972], [7.798, 3.269, 23.56], [5.54, 6.665, 18.103], [3.838, 8.515, 23.182], [9.088, 8.519, 23.187], [0.021, 3.306, 17.834], [6.425, 6.766, 22.084], [9.092, 5.018, 23.188], [2.544, 6.771, 23.552], [3.844, 1.516, 23.184], [5.38, 2.781, 16.053], [2.826, 5.062, 19.516], [6.427, 10.267, 22.083], [0.06, 8.521, 21.797], [1.363, 3.274, 19.908], [7.044, 0.39, 15.901], [9.098, 3.021, 19.434], [3.933, 3.302, 19.733], [9.092, 1.521, 23.188], [5.42, 10.174, 17.89], [0.062, 1.524, 21.797], [2.589, 5.016, 21.599], [1.174, 6.77, 22.08], [3.416, 2.362, 17.509], [3.888, 10.478, 19.228], [0.06, 5.02, 21.795], [4.113, 6.689, 19.707], [5.311, 4.341, 13.538], [7.936, 9.057, 15.704], [1.584, 4.877, 17.926], [2.385, 5.434, 12.038], [5.148, 2.214, 13.359], [7.014, 8.969, 13.677], [9.486, 3.408, 12.165], [0.821, 3.256, 16.019], [8.271, 0.259, 11.798], [3.039, 2.077, 14.885], [6.234, 6.477, 13.812], [0.478, 6.715, 17.805], [6.666, 4.832, 18.037], [2.388, 4.582, 15.92], [0.788, 6.209, 15.586], [0.326, 1.269, 14.761], [9.077, 0.02, 19.242], [3.152, 0.214, 13.199]]}, "structure_after_r2SCAN": {"cell_angstrom": [10.5, 10.5, 29.0], "elements": "O O O O O Si Si Si Si O Si Si O O O O O O O O Si Si O O Si Si O O O O Si O O Si Si O O Si O O Si Si Si Si O Si O O O O O O Si Si O O O Si O O O O O Si O O O O O Si O O Hf O Hf Hf Hf Hf O O O O O O O O O O O Hf O O O O O O O O O O O O O O Hf Hf Hf O O O O O Hf Hf Hf O O O O O Hf Hf Hf Hf Hf Hf O Hf O Hf Hf O O O O O Hf Hf O O Hf O O O O Lu Lu O Sr O O Lu O Lu O O Lu O Lu O Sr O O", "tags": "0110100111100100111001010110001111000011111110111000011100000000001110012211112111212112212221211212122112122121212112121221222211221111212221121111111111111111111", "positions_angstrom": [[1.5, 6.109, 8.722], [8.367, 1.722, 13.383], [9.3, 5.754, 9.526], [9.453, 1.032, 5.395], [1.521, 8.474, 17.517], [4.208, 8.184, 6.4], [9.647, 2.476, 6.19], [10.137, 6.001, 14.079], [3.932, 1.715, 15.843], [3.838, 9.596, 10.769], [7.824, 5.01, 9.539], [3.072, 6.487, 8.588], [7.533, 4.379, 8.091], [7.074, 4.35, 14.685], [8.498, 3.562, 5.776], [2.8, 2.696, 7.714], [2.069, 1.481, 9.92], [0.448, 1.622, 12.12], [4.351, 8.438, 13.189], [9.347, 2.106, 7.753], [7.524, 4.675, 6.505], [7.189, 5.948, 14.857], [7.769, 8.031, 7.834], [0.824, 3.778, 10.872], [6.704, 9.218, 7.863], [0.005, 6.725, 9.063], [9.906, 4.55, 13.489], [3.265, 4.152, 5.63], [8.193, 6.123, 6.12], [9.105, 8.671, 5.594], [1.516, 2.347, 11.158], [6.13, 0.388, 11.07], [9.018, 0.608, 9.931], [5.895, 7.953, 12.937], [9.963, 10.041, 5.906], [0.976, 9.902, 5.387], [5.645, 8.907, 6.678], [2.952, 1.328, 8.578], [5.923, 7.603, 11.382], [2.899, 2.707, 12.024], [5.331, 6.325, 10.578], [3.329, 9.315, 12.254], [0.317, 8.241, 11.888], [3.644, 1.765, 13.109], [6.554, 6.761, 16.082], [2.338, 2.895, 6.157], [9.791, 9.347, 12.354], [3.795, 6.692, 10.031], [6.536, 6.019, 9.584], [3.351, 7.867, 7.753], [0.69, 3.065, 6.025], [9.98, 10.101, 7.528], [4.397, 5.188, 6.268], [5.112, 10.29, 10.006], [5.844, 9.088, 9.209], [4.897, 5.088, 11.495], [5.934, 4.643, 6.065], [2.359, 10.478, 6.002], [3.961, 5.355, 7.836], [3.424, 9.337, 5.58], [2.252, 0.192, 7.634], [2.692, 1.472, 5.407], [4.458, 0.77, 8.842], [8.807, 7.499, 6.727], [10.143, 7.243, 7.59], [4.354, 6.725, 5.653], [0.244, 7.747, 10.322], [8.694, 6.623, 14.686], [7.864, 4.019, 10.789], [9.003, 0.622, 8.31], [7.481, 0.161, 7.88], [1.91, 8.547, 12.184], [3.658, 4.91, 22.822], [4.808, 3.159, 23.247], [7.873, 4.716, 19.123], [5.103, 3.268, 17.955], [2.777, 8.431, 19.072], [7.82, 8.606, 19.156], [10.058, 3.168, 23.251], [1.286, 10.1, 19.605], [6.454, 3.195, 19.651], [3.373, 4.932, 13.955], [2.366, 3.166, 23.198], [3.981, 5.025, 17.349], [5.129, 4.91, 21.433], [0.757, 1.277, 17.72], [8.588, 2.366, 16.564], [5.128, 8.412, 21.431], [10.055, 10.167, 23.246], [7.628, 1.434, 19.153], [7.613, 10.166, 23.197], [7.655, 8.415, 21.239], [5.129, 1.413, 21.428], [9.782, 9.783, 15.944], [2.363, 10.163, 23.194], [9.439, 8.034, 18.21], [1.319, 6.651, 19.516], [2.407, 1.418, 21.239], [0.164, 6.878, 12.806], [2.406, 8.417, 21.234], [4.289, 8.259, 17.577], [4.805, 10.162, 23.244], [4.803, 6.66, 23.246], [9.311, 5.1, 17.831], [7.304, 2.112, 15.107], [0.994, 10.168, 21.721], [2.338, 1.489, 19.074], [7.656, 4.914, 21.242], [10.054, 6.664, 23.247], [4.165, 0.156, 15.954], [7.611, 6.668, 23.197], [6.852, 8.8, 17.435], [6.247, 3.162, 21.722], [0.031, 9.858, 17.793], [0.997, 3.168, 21.723], [6.04, 1.451, 17.906], [6.796, 6.714, 19.398], [7.658, 1.418, 21.24], [6.443, 10.119, 19.626], [7.615, 3.166, 23.198], [5.341, 6.546, 17.802], [3.656, 8.411, 22.82], [8.906, 8.415, 22.825], [-0.179, 3.189, 17.505], [6.243, 6.662, 21.722], [8.909, 4.914, 22.826], [2.362, 6.667, 23.19], [3.661, 1.412, 22.822], [5.25, 2.71, 15.824], [2.635, 4.95, 19.165], [6.244, 10.163, 21.721], [-0.122, 8.417, 21.435], [1.182, 3.17, 19.566], [6.867, 0.279, 15.612], [8.932, 2.949, 19.164], [3.747, 3.198, 19.427], [8.91, 1.417, 22.826], [5.257, 10.077, 17.529], [-0.121, 1.421, 21.435], [2.407, 4.912, 21.237], [0.992, 6.666, 21.718], [3.224, 2.283, 17.197], [3.705, 10.38, 18.868], [-0.123, 4.916, 21.433], [3.913, 6.598, 19.381], [5.232, 4.336, 13.356], [7.873, 8.972, 15.475], [1.397, 4.738, 17.586], [2.332, 5.471, 11.836], [5.175, 2.17, 13.252], [7.055, 8.95, 13.414], [9.429, 3.276, 11.948], [0.576, 3.097, 15.691], [8.095, 0.099, 11.779], [2.939, 2.132, 14.606], [6.198, 6.461, 13.627], [0.314, 6.602, 17.453], [6.48, 4.732, 17.72], [2.234, 4.372, 15.61], [0.703, 6.067, 15.304], [0.319, 1.012, 14.437], [8.921, -0.088, 18.938], [3.121, 0.244, 12.995]]}, "run_times": ["melt and quench of 2 cells with the learned potential PET-MAD, 64 runs (163 atoms): 2,035 to 5,457 s each on 4 vCPUs (AMD EPYC, Intel Xeon).", "r²SCAN relaxation, 127 runs (163 atoms): 138 to 1,285 s each on 16 vCPUs (AMD EPYC, Intel Xeon).", "HSE06 single point, 4 runs (163 atoms): 678 to 1,212 s each on 16 vCPUs (Intel Xeon)."]}